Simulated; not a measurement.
{"formula": "Sc2Ru5AlB2", "space_group": "P4/mbm", "property": "Mössbauer parameters", "of": {"nucleus": "99Ru"}, "method": {"name": "r²SCAN", "program": "dft", "known_error": "In our tests its isomer shifts missed 11 measured ones by 0.06 mm/s on average, of a range of 1.9."}, "notes": ["The parameters are for atoms at rest. Velocities are for the γ ray of 89.4 keV. The coupling is eQVzz, for the excited level's tabulated quadrupole moment Q of +231 mb (Stone, IAEA, INDC(NDS)-0833, 2021). A site's number counts its element's sites in the structure's order.", "The isomer shift is against Ru metal, from the density at the nucleus by a straight line that is fitted to the measured shifts of 11 sites. Four of those are complex ions, which we calculated in salts of our own choice. We haven't compared this nucleus's calculated couplings with measured ones."], "structure": {"cell": {"a": 9.311, "c": 3.013}, "sites": [["Sc", "4g", 0.1751, 0.6751, 0], ["Ru", "2c", 0, 0.5, 0.5], ["Ru", "8j", 0.0702, 0.2149, 0.5], ["Al", "2a", 0, 0, 0], ["B", "4g", 0.3743, 0.8743, 0]], "relaxed_in": "r²SCAN", "starting_structure": "a calculated one from the Alexandria database"}, "values": {"sites": {"Ru1": {"isomer_shift_mm_per_s": -0.11, "quadrupole_coupling_mm_per_s": -0.6, "Vzz_1e21_V_per_m2": -7.74, "asymmetry": 0.78, "Vzz_axis": "at right angles to c"}, "Ru2": {"isomer_shift_mm_per_s": -0.24, "quadrupole_coupling_mm_per_s": 0.34, "Vzz_1e21_V_per_m2": 4.34, "asymmetry": 0.57, "Vzz_axis": "at right angles to c"}}, "mean_isomer_shift_mm_per_s": -0.21}, "ground_state": {"method": "r²SCAN", "program": "dft", "energy_above_hull_meV_per_atom": 0, "magnetic_order": "none"}, "notes_on_the_results": {"notes": ["By Löwdin's projections, Ru1's d orbitals hold 7.32 electrons, and dxy + dx²−y² − (dxz + dyz)/2 − dz² is +0.25, with z along the axis of Vzz; Ru2's d orbitals hold 7.41 electrons, and dxy + dx²−y² − (dxz + dyz)/2 − dz² is −0.23, with z along the axis of Vzz. These counts move charge from anions to cations, so they compare only between sites with like neighbours, and to about 0.03 electron. A positive imbalance makes Vzz more positive, but uneven p orbitals, which aren't counted, often outweigh it."]}, "run_times": {"this_property": ["r²SCAN single point with electric field gradients, 2 runs (20 atoms): 7 s (352 k-points) and 11 s (700 k-points) on 16 vCPUs (AMD EPYC).", "r²SCAN single point (20 atoms, 352 k-points): 10 s on 16 vCPUs (AMD EPYC).", "Together these used 7.5 vCPU-minutes."]}}